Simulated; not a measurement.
{"series": "Exchange of hydroxide, oxide or water for C₂H₂O₄, to give W(VI) with n × oxalate, at a net charge of 0", "what_changes": "the number of ligands, n", "about": "These values are gathered from the members' own records, and the series may have further members that aren't given here. A pair of members is compared in the methods that have both. The methods disagree on it if two put it in opposite orders, each by more than any stated margin, and it's otherwise too close to tell if one is within that margin. Signs are counted likewise. A percentage is null where the mean size is within the margin. Agreement between methods doesn't show that they're right.", "quantities": [{"quantity": "log₁₀ K of exchange, with 12 outer waters", "methods_and_checks": ["Single points in def2-TZVPD and SMD water, with any CCSD(T) in a local approximation (DLPNO) and near its basis limit, on B3LYP-D4's structures and vibrations of the lowest forms that a learned potential proposed, at 25 °C. Any CCSD(T) has ωB97M-V's outer waters. All methods share their arrangements, which scatter by about 6 kJ/mol a solute, so small differences between members may be chance. We found too few measured constants of this sort to check it. As a rough guide, this is the check of our binding constants. Against 553 binding constants that were measured, or follow from measured constants, ωB97M-V's values with 12 outer waters were 2.5 powers of ten off on average (50% of their mean size), with a mean error of +1.8.", {"for": ["n = 1"], "about": "The local approximation can err more for a metal's oxo ions than for other species. On seven such reactions it was within 0.04 eV of canonical CCSD(T) for four, and off by 1.0, 2.2 and 2.3 powers of ten for the rest, the last being for HMnO₄'s pKa with no outer waters, which it puts at −2.0 against the canonical −4.3 (about 50% off)."}], "members": [{"member": "n = 1", "note": "[WO₂(OH)₂(H₂O)₂] + C₂H₂O₄ ⇌ [WO(C₂O₄)(OH)₂(H₂O)] + 2 H₂O. Its record lists a doubt.", "ωB97M-V": 3.8, "PBE0-D3(BJ)": 5.7, "r²SCAN-D4": 4.5}, {"member": "n = 2", "note": "[WO(C₂O₄)(OH)₂(H₂O)] + C₂H₂O₄ ⇌ [WO₂(C₂HO₄)(C₂H₂O₄)(OH)(H₂O)]. Its record lists a doubt.", "ωB97M-V": -9.5, "PBE0-D3(BJ)": -11.2, "r²SCAN-D4": -11.3}, {"member": "n = 3", "note": "[WO₂(C₂HO₄)(C₂H₂O₄)(OH)(H₂O)] + C₂H₂O₄ ⇌ [WO₂(C₂HO₄)₂(C₂H₂O₄)(H₂O)] + H₂O. Its record lists a doubt.", "ωB97M-V": -1.9, "PBE0-D3(BJ)": -1.6, "r²SCAN-D4": -3.3}]}, {"quantity": "log₁₀ K of exchange, with no outer waters", "methods_and_checks": ["Single points in def2-TZVPD and SMD water, with any CCSD(T) in a local approximation (DLPNO) and near its basis limit, on B3LYP-D4's structures and vibrations of the lowest forms that a learned potential proposed, at 25 °C. Each species' form was chosen by ωB97M-V, allowing for outer waters, and so needn't be its lowest without them, or in another method. We found too few measured constants of this sort to check it. As a rough guide, this is the check of our binding constants. Against 553 binding constants that were measured, or follow from measured constants, ωB97M-V's values with no outer waters were 9.3 powers of ten off on average (185% of their mean size), with a mean error of +9.3.", {"for": ["n = 1"], "about": "The local approximation can err more for a metal's oxo ions than for other species. On seven such reactions it was within 0.04 eV of canonical CCSD(T) for four, and off by 1.0, 2.2 and 2.3 powers of ten for the rest, the last being for HMnO₄'s pKa with no outer waters, which it puts at −2.0 against the canonical −4.3 (about 50% off)."}], "members": [{"member": "n = 1", "note": "[WO₂(OH)₂(H₂O)₂] + C₂H₂O₄ ⇌ [WO(C₂O₄)(OH)₂(H₂O)] + 2 H₂O. Its record lists a doubt.", "ωB97M-V": 4.8, "PBE0-D3(BJ)": 5.2, "r²SCAN-D4": 5.1, "LC-ωPBE-D3(BJ)": 5.7}, {"member": "n = 2", "note": "[WO(C₂O₄)(OH)₂(H₂O)] + C₂H₂O₄ ⇌ [WO₂(C₂HO₄)(C₂H₂O₄)(OH)(H₂O)]. Its record lists a doubt.", "ωB97M-V": -7.3, "PBE0-D3(BJ)": -6.9, "r²SCAN-D4": -6.8, "LC-ωPBE-D3(BJ)": -7.8}, {"member": "n = 3", "note": "[WO₂(C₂HO₄)(C₂H₂O₄)(OH)(H₂O)] + C₂H₂O₄ ⇌ [WO₂(C₂HO₄)₂(C₂H₂O₄)(H₂O)] + H₂O. Its record lists a doubt.", "ωB97M-V": -3.7, "PBE0-D3(BJ)": -3.9, "r²SCAN-D4": -4.7, "LC-ωPBE-D3(BJ)": -3.6}]}, {"quantity": "the product's shortest bond from the centre to that ligand, in Å", "methods_and_checks": ["B3LYP-D4 in C-PCM water, with no outer waters. Each species' form was chosen by ωB97M-V, allowing for outer waters, and so needn't be its lowest without them, or in another method."], "members": [{"member": "n = 1", "note": "In [WO(C₂O₄)(OH)₂(H₂O)].", "B3LYP-D4": 2.032}, {"member": "n = 2", "note": "In [WO₂(C₂HO₄)(C₂H₂O₄)(OH)(H₂O)].", "B3LYP-D4": 2.054}, {"member": "n = 3", "note": "In [WO₂(C₂HO₄)₂(C₂H₂O₄)(H₂O)].", "B3LYP-D4": 1.985}]}]}